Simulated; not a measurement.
{"formula": "SrAl2O4", "space_group": "C2", "property": "effective masses", "method": {"name": "r²SCAN without spin–orbit coupling or phonons, as the bare bands' conductivity masses, averaged over each edge's carriers at 300 K", "program": "The DFT code and BoltzTraP2 26.3.1", "known_error": "We have no test on bands as narrow as its holes', whose masses depend strongly on the functional, and whose real carriers often hop as small polarons, while in our tests the electrons' masses of 12 semiconductors were 8% off HSE06's."}, "notes": ["A carrier's mass is the harmonic mean over directions.", "The distance to the next band is the least at one k-point, among the states within 0.1 eV of the edge.", "Coordinates of k are in the reciprocal axes of the conventional cell.", "The remaining notes are on the crystal's structure and ground state.", "The gap in r²SCAN is typically 20 to 30% too narrow, by our tests."], "caution": "The crystal's structure or ground state is in some doubt; see the notes after the results.", "structure": {"cell": {"a": 8.974, "b": 5.069, "c": 8.502, "beta": 93.64}, "sites": [["Sr", "4c", 0.0126, 0, 0.2413], ["Al", "4c", 0.1659, 0.4799, 0.5529], ["Al", "4c", 0.1671, 0.5339, 0.9437], ["O", "2a", 0, 0.6722, 0], ["O", "2b", 0, 0.3044, 0.5], ["O", "4c", 0.1667, 0.6128, 0.7434], ["O", "4c", 0.1735, 0.1909, 0.9699], ["O", "4c", 0.1867, 0.7507, 0.4295]], "relaxed_in": "r²SCAN", "starting_structure": "a calculated one from the Materials Project"}, "values": {"electron_mass_mₑ": 0.44, "electron_masses_by_direction_mₑ": {"at 39° from a": 0.42, "along b": 0.45, "at 39° from the normal to the ab plane": 0.47}, "electron_density_of_states_mass_mₑ": 0.44, "effective_density_of_conduction_states_at_300_K_per_cm3": 7.3e+18, "conduction_bottom_at": "Γ", "distance_to_the_next_conduction_band_eV": 2.05, "hole_mass_mₑ": 11, "hole_masses_by_direction_mₑ": {"at 16° from c": 8.4, "at 16° from the normal to the bc plane": 11, "along b": 15}, "hole_density_of_states_mass_mₑ": 17, "effective_density_of_valence_states_at_300_K_per_cm3": 1.7e+21, "valence_top_at": "zone-boundary point k = (0.5, 0.5, 0)", "distance_to_the_next_valence_band_eV": 0.02}, "ground_state": {"method": "r²SCAN", "program": "dft", "energy_above_hull_meV_per_atom": 15, "magnetic_order": "none"}, "notes_on_the_results": {"notes": ["The remaining notes are on the crystal's structure and ground state.", "The crystal lies 15 meV per atom above another structure of this formula, a measured one (COD 2002284) in space group P2_1."]}, "run_times": {"this_property": ["r²SCAN single point with band energies, 5 runs (14 atoms, 48 k-points): from 6 s (bands at 86 k-points) to 20 s (bands at 320 k-points) on 16 vCPUs (AMD EPYC), summing to 66 s.", "BoltzTraP2, band interpolation and Boltzmann transport (14 atoms, 5 bands, 499 irreducible k-points): 7 s on 4 vCPUs (AMD EPYC).", "Together these used 18 vCPU-minutes."]}}